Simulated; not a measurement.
{"formula": "CsAgPuS3", "space_group": "Cmcm", "property": "refractive index and optical absorption", "method": {"name": "r²SCAN+rVV10 by independent particles, moved to HSE06's gap, without excitons, local fields, phonons or spin–orbit coupling", "program": "dft", "known_error": "We have no test on magnets, and in our tests on 54 other crystals with direct gaps over 1.2 eV, it missed the refractive index measured below the gap by 3% on average."}, "notes": ["Spin–orbit coupling, which is left out, splits a partly filled f shell, and may change the gap and this spectrum markedly.", "The onsets share the error of HSE06's gap. We have no test on such magnets, and in our tests on four magnetic dioxides of actinides HSE06 missed the measured gap by 0.3 eV on average.", "Coordinates of k are in the reciprocal axes of the conventional cell.", "The remaining notes are on the crystal's structure and ground state.", "A partly filled 5f shell has several states in r²SCAN, and a calculation can end in one that is up to 0.1 eV per atom above the lowest, with another gap and another ranking of the magnetic orders.", "r²SCAN puts the filled 5f levels of plutonium too high and the empty ones too low, so the real gap may be much wider than r²SCAN's.", "r²SCAN+rVV10 can choose the wrong magnetic order, or give one to a crystal that really has none."], "caution": "Some of these results are doubtful; see the notes after them.", "structure": {"cell": {"a": 4.115, "b": 15.036, "c": 10.478}, "sites": [["Cs", "4c", 0, 0.2589, 0.25], ["Ag", "4c", 0, 0.5454, 0.25], ["Pu", "4a", 0, 0, 0], ["S", "4c", 0, 0.9459, 0.25], ["S", "8f", 0, 0.384, 0.5373]], "relaxed_in": "r²SCAN+rVV10", "starting_structure": "a calculated one from the Alexandria database"}, "values": {"refractive_index_at_long_wavelengths": 2.57, "electronic_permittivity": 6.62, "refractive_index_at_589_nm": 3.43, "refractive_index_at_589_nm_by_polarisation": {"along a": 3.4, "along b": 2.39, "along c": 4.33}, "birefringence_at_long_wavelengths": 0.555, "birefringence_at_589_nm": 1.935, "abbe_number": null, "onset_of_direct_absorption_at_1_per_μm_eV": 1.64, "onset_above_band_gap_eV": 0.3, "onset_of_direct_absorption_at_10_per_μm_eV": 1.82, "efficiency_of_an_ideal_solar_cell_0.5_μm_thick_by_direct_absorption_percent": 23.4}, "ground_state": {"method": "r²SCAN+rVV10", "program": "dft", "energy_above_hull_meV_per_atom": 0, "magnetic_order": "ferromagnetic", "kind_of_order_is_decided_in_this_method": false}, "notes_on_the_results": {"notes": ["Every transition is moved up by 0.94 eV, which makes the least direct gap 1.51 eV, as in HSE06. The band gap in HSE06 is 1.34 eV, and without phonons nothing is absorbed between the two.", "The transition across r²SCAN+rVV10's least direct gap, at a point near k = (0.22, 0, 0), is forbidden or nearly so: its Kane energy 2|p|²/m is under 0.01 eV. No transition at that point up to 3.0 eV higher has a mean Kane energy of 1 eV.", "Some polarisation reaches 1 per μm at 1.63 eV, and at 1.99 eV all of them do, a spread of 0.36 eV. By axis, it is first reached at 1.63 eV along a, 1.99 eV along b and 1.67 eV along c.", "Up to 9 eV, the mean ε₂, smoothed by 0.1 eV, has peaks of 6.9 at 2.2 eV, 2.7 at 3.4 eV, 4.6 at 4.8 eV and 5.7 at 6.5 eV.", "Light of 589 nm lies above the direct gap, so the index there is the real part of a complex one, which we haven't tested and which can change fast with the wavelength. The mean index doesn't rise from 656 nm to 486, where it is 3.09 and 2.15, so it has no Abbe number.", "Sunlight (AM1.5G) offers 35.0 mA/cm² above the band gap of 1.34 eV, of which a film 500 nm thick on a mirror, with no reflection at its front, absorbs 24.5 by direct transitions. With only the radiative loss of a perfect absorber with that gap, a film's efficiency would be 23.4%. That is as uncertain as the absorption near the edge.", "The shift exceeds the gap that it corrects, so the strength of the absorption near the edge is uncertain. Where that absorption is strong, the index is uncertain too, even at long wavelengths. In a magnet one shift for all transitions is crude, and those within an ion's own shell, which colour many such crystals, are missing. With Pu, spin–orbit coupling could lower the edge by anything from almost nothing to about 1.2 eV, and no value from this spectrum is corrected for that. If p, d or f levels of Pu form a band edge, spin–orbit coupling mixes them, which can brighten a weak or forbidden transition, though not one that parity forbids, and can shrink the spread between polarisations. r²SCAN+rVV10 misplaces the f levels of Pu, so the transitions from or to them are unreliable.", "The remaining notes are on the crystal's structure and ground state.", "The ground state's moments on plutonium are the spins alone, without the orbital moments that spin–orbit coupling brings. The real moments on plutonium, and their order, may be quite different, or they may vanish.", "The magnetic order is undecided, since the lowest states are too close to rank with confidence."]}, "run_times": {"this_property": ["HSE06 single point with band energies, 2 runs (12 atoms, 24 k-points, bands at 4 k-points, spin-polarised): 9.6 to 16 min each on 16 vCPUs.", "PBEsol+U single point, 3 runs (12 atoms, 10 k-points, spin-polarised): 21 to 66 s each on 4 vCPUs (Intel Xeon), summing to 2.0 min.", "PBEsol+U search for the lowest filling of the orbitals (12 atoms, 10 k-points, spin-polarised, light settings): 4.8 min on 4 vCPUs (Intel Xeon).", "r²SCAN+rVV10 single point with independent-particle optics, 2 runs (12 atoms, 120 k-points, spin-polarised): 65 s (1 k-point for the optics, 43 empty bands) and 9.6 min (83 empty bands, k·p interpolation between the k-points) on 16 vCPUs (Intel Xeon).", "Together these used 10 vCPU-hours."]}}